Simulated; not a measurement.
{"formula": "La2IrPt3As4", "space_group": "P-4m2", "property": "Bader charges", "method": {"name": "r²SCAN, with Bader's analysis of the density", "program": "our DFT code", "known_error": "In our tests on over 100 crystals, our DFT code's and VASP's mean charges of an element differed by 0.01 e in the median, and by about 0.3 e at most, in perchlorates, where our DFT code's match a calculation with all the electrons."}, "notes": ["Sites are numbered by element in the order of the structure's list, and are given only where an element's atoms differ by 0.05 e or more.", "A Bader charge is not an oxidation state: in a salt it's usually smaller, and in an alloy it also counts how the atoms share the space.", "Our own script averages the atoms' charges, and gives any maximum of the density on a bond between two like atoms of a non-metal or metalloid to those atoms.", "Electrons between the atoms, as in an electride, count as an atom's unless the density has a maximum there.", "The values leave out spin–orbit coupling."], "caution": "The crystal's structure or ground state is in some doubt; see the notes after the results.", "values": {"mean_charges_e": {"La": 1.66, "Ir": -0.67, "Pt": -0.78, "As": -0.07}, "charges_of_unlike_sites_e": {"Pt1": -0.68, "Pt2": -0.84, "As1": -0.05, "As2": -0.04, "As3": -0.1}, "mean_basin_volumes_Å3": {"La": 20.9, "Ir": 21.2, "Pt": 21.3, "As": 17.2}}, "structure": {"cell": {"a": 4.447, "c": 9.885}, "sites": [["La", "2g", 0, 0.5, 0.2485], ["Ir", "1a", 0, 0, 0], ["Pt", "1b", 0.5, 0.5, 0], ["Pt", "2g", 0, 0.5, 0.619], ["As", "1c", 0.5, 0.5, 0.5], ["As", "1d", 0, 0, 0.5], ["As", "2g", 0, 0.5, 0.8707]], "relaxed_in": "r²SCAN", "starting_structure": "a calculated one from the Alexandria database"}, "ground_state": {"method": "r²SCAN", "program": "our DFT code", "energy_above_hull_meV_per_atom": 135, "magnetic_order": "ferromagnetic", "kind_of_order_is_decided_in_this_method": false}, "notes_on_the_results": {"notes": ["The remaining notes are on the crystal's structure and ground state.", "The magnetic order is undecided, since the lowest states are too close to rank with confidence. DFT often gives a metal weak moments that the real one lacks, so this one's may not be real."]}, "run_times": {"this_property": ["Our DFT code, r²SCAN single point with Bader charges (10 atoms, 512 k-points, spin-polarised): 54 s on 16 vCPUs (Intel Xeon)."]}}